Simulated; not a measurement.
{"formula": "CaSb2O6", "space_group": "P-31m", "property": "point defect", "of": {"defect": "Si on Sb's site"}, "method": {"name": "r²SCAN supercell at one k-point, searched from several starting structures in PBEsol, corrected for its size, and set against HSE06's band edges", "program": "VASP 6.6.1, with our DFT code for the band edges and the permittivity, and pydefect 0.10.1 for the correction", "known_error": "Twenty-four acceptors' levels were 0.26 eV from measured ones on average, and mostly too deep, and localised holes were up to 0.8 eV too deep; formation energies were 0.5 eV off for Schottky and Frenkel pairs, nearly all in halides, and a like calculation of neutral oxygen vacancies was 0.8 eV off."}, "notes": ["Charges from +3 to −1 were calculated, in a supercell of 72 atoms whose images lie 10.1 Å apart. There, at one mean-value k-point, away from Γ, VASP relaxed 15 defect structures with PBEsol, and then, with r²SCAN, the best at each charge that the defect held. A relaxation stops, often at its first step in the second functional, once it is predicted to gain under 4 meV more in the first or 8 meV in the second, and that gain is counted. One that runs out of steps may have up to 50 meV left. The size correction (after Kumagai and Oba) uses a static permittivity of 7.1 to 9.8 by axis.", "Each charge's spin was chosen at a k-point that splits degenerate levels, and in PBEsol unless another came close there, so a higher one may be the true one. Only the nearest neighbours are listed, so longer bonds may be left out. HSE06 often makes so wide a gap too narrow, by a few tenths of an eV or, in the widest, by over 2 eV, so levels may lie further from one edge or both than is given, and one just inside the true gap may be missed. The edges' error also passes into the formation energies of charged states, and of those with a shallow or localised carrier.", "The remaining notes are on the crystal's structure and ground state.", "The gap in r²SCAN is typically 20 to 30% too narrow, by our tests."], "caution": "Some of these results are doubtful; see the notes after them.", "structure": {"cell": {"a": 5.257, "c": 5.032}, "sites": [["Ca", "1a", 0, 0, 0], ["Sb", "2d", "1/3", "2/3", 0.5], ["O", "6k", 0.3682, 0, 0.2832]], "relaxed_in": "r²SCAN", "starting_structure": "a measured one from the Crystallography Open Database"}, "values": {"host_band_gap_eV": 4.78, "stable_charges": [1, 0, -1], "further_charges_may_be_stable": true, "transition_levels": [{"charges": "+1/0", "above_valence_band_eV": null, "below_conduction_band_eV": null}, {"charges": "0/-1", "above_valence_band_eV": 2.06, "below_conduction_band_eV": 2.73, "kind": "hole localised at the defect"}], "formation_energy_with_fermi_level_at_valence_band_top_eV": {"+1": null, "0": 2.53, "-1": 4.58}, "formation_energy_with_fermi_level_in_mid_gap_eV": 2.19, "growth_for_these_energies": {"favours_the_defect": "most", "chemical_potentials_from_elements_at_0_K_eV": {"Si": -6.86, "Sb": -2.9}, "in_equilibrium_with": ["O₂ gas at 1000 K and 1 bar", "solid Ca₂Sb₂O₇ from the Materials Project", "solid SiO₂ from the Materials Project"]}, "unpaired_electrons": {"+1": 2, "0": 1, "-1": 0}, "capture_of_a_carrier": {"charge_before": 0, "captures": "electron", "zero_phonon_line_eV": 2.73, "relaxation_energy_eV": 1.32, "mean_phonon_energy_meV": 65, "huang_rhys_factor": 20.3, "classical_barrier_to_nonradiative_capture_eV": 0.38, "emission_peak_if_radiative_eV": 1.41, "emission_width_at_300_K_eV": 0.75}}, "ground_state": {"method": "r²SCAN", "program": "our DFT code", "energy_above_hull_meV_per_atom": 0, "magnetic_order": "none"}, "notes_on_the_results": {"notes": ["Aligned by the mean electrostatic potential, HSE06's valence-band top lies 0.86 eV below r²SCAN's, and its conduction-band bottom 0.32 eV above r²SCAN's, whose gap is 3.59 eV with the supercell's settings. These values leave out spin–orbit coupling, which hardly changes the ground state's gap. Unless it is said below, a deep level stays put while those edges move, so its depth changes by that edge's shift.", "At the level (0/−1) the hole is localised on a pair of O that were 2.65 Å apart. Its energy is taken from the orbital that it empties, in the distorted cell with that orbital filled, since r²SCAN would spread it out, and moves with the valence-band top from r²SCAN to HSE06.", "At a charge of −1, it has 6 O at 1.82 Å, where Sb had 6 O at 1.99 Å. At a charge of +1, with two unpaired electrons and 87% of the atoms' spin on six O, it has 6 O at 1.79 Å, where Sb had 6 O at 1.99 Å. At a charge of +2, with one unpaired electron and 91% of the atoms' spin on six O, it has 6 O at 1.79 Å, where Sb had 6 O at 1.99 Å. At a charge of 0 the defect has the localised hole. It is shared by two O, which close from 2.65 to 2.35 Å and hold 47% and 44% of its orbital.", "At a charge of 0 the defect can capture an electron from the conduction-band bottom, which frees 2.73 eV. The atoms then move, by 2.3 amu^½ Å in mass-weighted distance, and give 1.32 eV to phonons, so the emission peaks at 1.41 eV. Of that relaxation, 0.39 eV is the correction for the cell's size, mostly for the ions' polarisation beyond it. The motion and its forces are only those within the cell. By the forces that set off that motion, the phonons' mean energy is 65 meV, and so the Huang–Rhys factor is 20. That makes the band 0.69 eV wide at half its height in the cold, and 0.75 eV at 300 K. The two states' parabolas cross 0.38 eV up, which is the classical barrier to capture without light. Any error in HSE06's gap passes into these energies. Stiff modes rule the phonons' mean energy, so the Huang–Rhys factor is a lower bound. In our tests in GaN, this method's emission peaks were 0.15 to 0.9 eV too low.", "At a charge of +2, but for the move of the valence-band top to HSE06's, holes are bound hardly more deeply than in the perfect crystal, if at all, and may lie on the host. So that charge isn't counted. At a charge of +1 the second hole comes out 1.50 eV less deep than the first, but from plain r²SCAN, which tends to spread such carriers. So that charge may well lie lower, and its energy and levels aren't settled. By this method a hole also traps itself in the perfect crystal, by 0.76 eV, so no more than the rest of its depth binds it to the defect. Whether a charge more positive than +1 is stable isn't known, since that turns on an energy that this method can't give.", "These numbers aren't settled, and are only for information. With the Fermi level at the valence-band top, the formation energy came out at 1.55 eV at a charge of +2 and 1.97 eV at +1. Counted from the valence-band top, the runs put the level (+2/+1) at 0.42 eV and the level (+1/0) at 0.56 eV.", "O₂ is taken as no richer than at 1000 K and 1 bar, and all else is at 0 K. With the Fermi level less than 0.20 eV below the conduction-band bottom its energy is below zero, so it would form until it had pushed the Fermi level back."]}, "run_times": {"this_property": ["Our DFT code, r²SCAN single point (9 atoms, 96 k-points): 4 s on 4 vCPUs (AMD EPYC).", "Our DFT code, HSE06 single point with band energies (9 atoms, 4×4×4 k-mesh, bands at 2 k-points): 21 s on 16 vCPUs (AMD EPYC).", "Our DFT code, r²SCAN single point with band energies (9 atoms, 150 k-points, bands at 4 k-points): 7 s on 4 vCPUs (AMD EPYC).", "Our DFT code, r²SCAN DFPT Γ-point phonons, permittivity and Born charges with their ground state (9 atoms, 96 k-points, further k-points of its own for the field's response): 13 s on 16 vCPUs (AMD EPYC).", "pydefect, finite-size charge corrections, 22 runs: 2 to 3 s each on 4 vCPUs, summing to 50 s.", "Its runs, timed or not, include those on the perfect crystal, and any on an element, but not those behind its hull of competing phases."]}}